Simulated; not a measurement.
{"formula": "MgIn2Sn6", "space_group": "C2/m", "property": "orbital make-up of the electronic states", "method": {"name": "r²SCAN, with Löwdin's projections of the states", "program": "our DFT code", "known_error": "In our tests on 61 crystals, our DFT code and VASP agreed within 0.05 eV on a centre and 1 point on a share nine times in ten, but another choice of orbitals often changes a share by 10 to 60% of itself, and typically moves a centre by 0.1 eV, or by 0.3 for an early metal's d and 0.7 for a metal's p."}, "notes": ["Our DFT code projects the states on free atoms' orbitals, made orthogonal by Löwdin's method, and our own script averages over energy, so counts and shares are approximate.", "A shell's centre is the mean energy of the middle 80% of its filled states, over all its element's atoms, and its marks are the means around their 10% and 90% points. Its count includes its share of the bonds, so a formally empty shell has one too.", "Energies are from the Fermi level, and states are counted down to −17 eV. A shell may have gaps between its marks, so its centre is a mean and needn't be a level. Weight in a distant band can pull a mark far out, and the centre too.", "Densities of states are of both spins, and are converged to about 5%, except beside narrow peaks and in dips. Those at the Fermi level are averaged over about 0.1 eV, so beside a steep edge they take in its tail.", "The rest of the states lies in shells that aren't named, such as most elements' outer s, or in no orbital, as between the atoms. Most metals' empty p shells aren't projected on, so their neighbours' counts and shares take in part of that weight.", "These states are calculated without spin–orbit coupling, which would split In 5p and Sn 5p."], "caution": "The crystal's structure or ground state is in some doubt; see the notes after the results.", "values": {"filled_shells": {"In 5s": {"electrons_per_atom": 1.1, "centre_eV": -6.09, "lower_mark_eV": -9.1, "upper_mark_eV": -2.9}, "In 5p": {"electrons_per_atom": 1.9, "centre_eV": -3.32, "lower_mark_eV": -8.4, "upper_mark_eV": -0.9}, "Sn 5s": {"electrons_per_atom": 1.4, "centre_eV": -7.69, "lower_mark_eV": -9.7, "upper_mark_eV": -4.1}, "Sn 5p": {"electrons_per_atom": 2.7, "centre_eV": -2.85, "lower_mark_eV": -7.0, "upper_mark_eV": -1.0}}, "states_at_the_fermi_level_per_eV_per_atom": 0.043, "mean_states_per_eV_per_atom_in_ranges_from_the_fermi_level": {"−1.5 to 0 eV": 0.34, "−0.3 to 0 eV": 0.092, "0 to 0.3 eV": 0.053, "0 to 1.5 eV": 0.43}, "shares_at_the_fermi_level_percent": {"Sn 5p": 66, "In 5p": 14, "Sn 5s": 11, "In 5s": 4, "the rest": 6}, "states_at_the_fermi_level_per_eV_per_atom_of_its_element": {"In 5s": 0.007, "In 5p": 0.028, "Sn 5s": 0.007, "Sn 5p": 0.043}}, "structure": {"cell": {"a": 13.286, "b": 9.466, "c": 4.75, "beta": 90.35}, "sites": [["Mg", "2a", 0, 0, 0], ["In", "4i", 0.3015, 0, 0.1782], ["Sn", "4i", 0.1862, 0, 0.6798], ["Sn", "8j", 0.0667, 0.2644, 0.7413]], "relaxed_in": "r²SCAN", "starting_structure": "a calculated one from the Alexandria database"}, "ground_state": {"method": "r²SCAN", "program": "our DFT code", "energy_above_hull_meV_per_atom": 68, "magnetic_order": "none"}, "notes_on_the_results": {"notes": ["Within 1.5 eV of the Fermi level the density of states, per eV and atom and averaged over about 0.1 eV, is highest (0.78) at +1.35 eV. Within 1.5 eV of the Fermi level it is lowest (0.031) at +0.05 eV.", "The remaining notes are on the crystal's structure and ground state.", "The ground state's bands, in r²SCAN, touch or overlap only slightly, and that functional can close a real gap."]}, "run_times": {"this_property": ["Our DFT code, r²SCAN single point with density of states (9 atoms, 96 k-points, 1,134-point k-mesh for the density of states): 29 s on 16 vCPUs (AMD EPYC)."]}}